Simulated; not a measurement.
{"formula": "MnOAt2", "space_group": "C2/m", "property": "band gap", "method": {"name": "HSE06, without phonons or spin–orbit coupling", "program": "dft", "known_error": "In our tests HSE06 left no gap in two magnets that are measured to have one of about 1 eV or more."}, "notes": ["The calculation keeps the crystal's symmetry, so it could miss a gap that needs orbitals or charges to order, or atoms to pair.", "The remaining notes are on the crystal's structure and ground state.", "Nearly all the compounds of At from which the hull is built are copies of like elements' compounds, so a missing competing phase is likelier than usual.", "Spin–orbit coupling, left out unless a result names it, is strong in At. In our r²SCAN tests it raised four astatides' formation energies by 0.2 eV per At atom, lowered KAtF₄'s by as much, and narrowed the astatides' gaps by up to 0.9 eV.", "r²SCAN+U+rVV10 can choose the wrong magnetic order, or give one to a crystal that really has none."], "caution": "The crystal's structure or ground state is in some doubt; see the notes after the results.", "values": {"band_gap_eV": 0.0, "sizes_of_the_largest_moments_within_atomic_spheres_μB": {"Mn": 3.19}}, "structure": {"cell": {"a": 16.235, "b": 3.449, "c": 8.864, "beta": 105.4}, "sites": [["Mn", "4i", 0.036, 0, 0.2719], ["O", "4i", 0.4918, 0, 0.7473], ["At", "4i", 0.1429, 0, 0.5805], ["At", "4i", 0.1448, 0, 0.0675]], "relaxed_in": "r²SCAN+U+rVV10 (U = 1.7 eV on Mn)", "starting_structure": "a guess, made by putting other elements into another crystal's structure, with its cell estimated from like compounds, by learned potentials and a fit to DFT's volumes"}, "ground_state": {"method": "r²SCAN+U+rVV10", "program": "dft", "energy_above_hull_meV_per_atom": 288, "band_gap_eV": 0.0, "band_gap_with_spin_orbit_eV": 0.0, "magnetic_order": "ferromagnetic", "kind_of_order_is_decided_in_this_method": false}, "notes_on_the_results": {"notes": ["Neither spin has a gap at the Fermi level in HSE06.", "The remaining notes are on the crystal's structure and ground state.", "The magnetic order is undecided, since the lowest states are too close to rank with confidence.", "The crystal comes out as a metal with its U, which suits insulators: a U favours moments, and an order of charges or orbitals that would open a gap can be missed.", "Spin–orbit coupling takes the ground state's density of states at the Fermi level from 0.15 to 0.29 per eV per atom."]}, "run_times": {"this_property": ["HSE06 single point with band energies, 2 runs (8 atoms, 60 k-points, bands at 9 k-points, spin-polarised): 2.6 to 3.0 min each on 16 vCPUs (Intel Xeon).", "PBEsol+U single point, 2 runs (8 atoms, 15 k-points, spin-polarised): 15 to 18 s each on 4 vCPUs (Intel Xeon).", "PBEsol+U search for the lowest filling of the orbitals (8 atoms, 15 k-points, spin-polarised, light settings): 38 s on 4 vCPUs (Intel Xeon).", "Together these used 94 vCPU-minutes."]}}